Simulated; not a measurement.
{"material": "amorphous SiO₂/largely crystalline HfO₂ with an oxide layer of 75% Po and 25% Dy", "family": "dipole layers between amorphous silica and largely crystalline hafnia", "design": {"dopant": "Dy", "codopant": "Po", "share": 75}, "added_cations_1e14_per_cm2": {"Dy": 1.81, "Po": 5.44}, "method": "Learned potentials made this structure. NEP89 quenched the two films, and PET-MAD relaxed them, and then, with every mass set to 25 u, melted the middle of the stack at 5000 K, held it at 3200 K for 4.5 ps, cooled it to 1400 K in 9 ps and then to 100 K, and relaxed it. r²SCAN in our DFT code at 500 eV (PAW, Γ point, dipole correction) then relaxed it for up to 12 steps, towards 0.12 eV/Å. Atoms tagged 0 stayed where the potentials put them, and those tagged 2 moved as one body. The undoped stacks' and crystalline oxides' values were calculated beforehand in our DFT code, with the same PAW files. A threshold shift is the vacuum step of a blank, which is the same stack with a layer of HfO₂, less this stack's. The learned potential is poor for open 4f shells, so it melted Y in place of Dy, and only the DFT relaxation tells the two apart. There Dy is trivalent, with its 4f electrons held in the core, so their levels are left out of the gap.", "check_against_measurements": "This method missed its check: for six elements, differences between mean shifts were 0.32 V off, where 0.25 was allowed and predicting no change gives 0.44. That supports a large change's direction, and not its size. The other quantities are unchecked. Measured with Dy alone, in other stacks: about −0.25 V from a 1 nm cap, of which an unknown share reached the interface (Van Elshocht et al., Journal of Vacuum Science and Technology B 27, 209, 2009). No measured shift was compared for Po.", "limits": "There is no silicon channel, gate metal or fixed charge, and the layer was put at the interface by hand. The potentials have no explicit long-range electrostatics. PET-MAD's energies favour large dipoles more than r²SCAN's do, so it probably exaggerates differences between layers. The slab's free faces can set its gap. The melt's height is fixed by an assumed volume for each oxide, which the added thickness mostly repeats.", "note": "This is one small glass. Its step scatters from glass to glass by 0.6 to 1.2 V, depending on the layer, so only the mean of many is a prediction. A state's shares are as our DFT code divides it among the atoms, and another division would give other shares.", "caution": "Some of these results are doubtful; see the notes after them.", "zero_of_the_shifts": "The blank only adds HfO₂ to HfO₂, which should shift nothing, yet its vacuum step lies 0.26 ± 0.05 V from that of the stack with no layer, for an unknown cause. So the zero of these shifts is unsure by about that much, and those from the blank were mostly more negative than the measured ones.", "threshold_shift_of_all_cells_V": {"mean": -0.756, "standard_error": 0.068, "cells": 127, "mean_from_the_stack_with_no_layer": -0.495}, "r2SCAN": {"vacuum_step_hafnia_less_silica_eV": -0.211, "slab_gap_eV": 2.394, "highest_filled_state_shares": {"O": 0.95, "Si": 0.0, "Hf": 0.04, "Po": 0.01, "Dy": 0.0}, "lowest_empty_state_shares": {"O": 0.47, "Si": 0.04, "Hf": 0.0, "Po": 0.49, "Dy": 0.0}, "threshold_shift_V": -1.251, "largest_force_left_eV_per_angstrom": 0.084, "dopants": {"Dy": {"effective_coordination_number": 5.9, "oxygen_bond_angstrom": 2.267, "share_of_its_oxygens_on_Si": 0.08, "share_of_its_oxygens_on_Hf": 0.92}, "Po": {"effective_coordination_number": 3.7, "oxygen_bond_angstrom": 2.076, "share_of_its_oxygens_on_Si": 0.43, "share_of_its_oxygens_on_Hf": 0.52}}, "Si_O_Si_bridges": 41, "oxygens_on_one_Si": 14, "O_O_bonds": 0}, "structure_from_the_learned_potentials": {"cell_angstrom": [10.5, 10.5, 30.0], "elements": "O Si O O O O O O O O O O O Si Si Si O O Si Si O O O O Si Si O Si Si O Si O Si O O O O Si O Si Si O O O Si O O O O O Si O O O O O O O Si O Si O Si O O Si Si Si Si O O O Hf O O Hf Hf O O O O O O O O O O O O Hf O O O Hf O Hf O O O O O O Hf O Hf O O Hf Hf Hf O O Hf O O O Hf Hf O O O O Hf O Hf Hf O Hf O Hf O Hf O O Hf Hf O O O Hf O O O Hf O Po O O O O Po Dy O O O Po Po O O O Dy Po O O Po O O", "tags": "01100111000100001100110111110001100100111000001010010110000111100011001111121122222111212221111211212221112211212222112211212122112221122211121211111111111111111111111", "positions_angstrom": [[9.02, 7.674, 6.283], [8.771, 8.698, 12.288], [3.341, 6.987, 10.965], [6.569, 7.898, 8.893], [5.704, 0.952, 7.935], [5.297, 1.1, 12.034], [9.273, 7.493, 13.243], [3.045, 1.353, 10.088], [7.184, 9.766, 6.345], [5.627, 4.313, 5.717], [6.888, 3.154, 7.602], [3.723, 3.191, 11.958], [9.786, 10.264, 6.243], [10.114, 6.482, 6.621], [3.222, 9.884, 6.563], [6.782, 3.162, 5.973], [2.027, 9.342, 12.614], [4.971, 6.102, 13.013], [4.653, 4.762, 6.983], [9.652, 3.538, 6.258], [5.704, 6.072, 10.588], [0.846, 7.449, 10.894], [3.261, 10.345, 8.115], [5.417, 9.264, 14.673], [8.419, 6.708, 14.412], [2.009, 6.606, 10.128], [1.653, 9.694, 10.11], [1.031, 8.987, 11.408], [9.175, 4.836, 8.88], [6.327, 1.685, 5.483], [5.993, 0.391, 6.411], [6.961, 10.23, 10.091], [7.035, 9.378, 14.659], [0.166, 2.249, 6.116], [3.303, 5.57, 6.558], [0.913, 2.602, 11.124], [5.41, 5.811, 7.949], [2.508, 6.942, 6.975], [5.336, 8.447, 11.806], [6.045, 4.914, 13.525], [7.698, 8.871, 9.555], [2.224, 7.022, 8.568], [3.272, 8.268, 6.483], [9.987, 6.098, 8.213], [8.67, 9.215, 6.774], [1.891, 0.118, 5.942], [8.25, 8.11, 10.86], [4.352, 3.371, 7.819], [0.283, 2.828, 16.983], [10.084, 5.055, 5.811], [0.534, 0.724, 6.645], [9.702, 4.396, 10.33], [1.067, 7.062, 6.264], [7.644, 10.496, 15.635], [7.485, 5.644, 13.624], [8.748, 9.251, 8.395], [8.274, 3.358, 5.402], [9.363, 3.619, 7.841], [5.638, 2.512, 8.408], [5.701, 2.681, 10.006], [0.666, 3.974, 14.133], [7.691, 9.559, 13.135], [0.582, 4.203, 11.14], [4.597, 10.316, 5.843], [0.81, 0.624, 8.275], [6.348, 6.304, 9.148], [5.238, 2.722, 11.579], [4.794, 6.909, 11.625], [2.168, 0.381, 9.165], [7.698, 5.417, 9.144], [9.74, 3.64, 14.805], [1.698, 5.035, 10.288], [3.909, 7.744, 18.966], [9.234, 3.72, 18.807], [0.092, 5.996, 20.402], [2.072, 0.735, 24.166], [1.979, 10.262, 20.475], [3.336, 6.422, 17.122], [3.821, 7.134, 24.597], [3.821, 9.94, 24.538], [7.32, 9.942, 24.546], [7.323, 1.884, 24.596], [3.822, 4.691, 24.543], [0.129, 0.778, 20.455], [7.566, 6.032, 20.08], [5.268, 6.195, 19.164], [9.061, 4.738, 22.59], [1.634, 4.824, 15.106], [9.07, 7.459, 22.782], [9.07, 0.737, 24.168], [5.57, 9.986, 22.584], [2.5, 6.478, 19.625], [2.293, 9.088, 18.862], [8.94, 9.954, 20.349], [0.44, 8.82, 20.861], [2.072, 5.985, 24.17], [7.458, 5.237, 17.307], [7.344, 3.631, 21.035], [9.06, 9.986, 22.584], [1.92, 3.653, 18.931], [7.319, 4.693, 24.551], [5.57, 4.737, 22.589], [5.572, 0.736, 24.17], [1.925, 1.078, 18.661], [5.701, 4.603, 20.397], [3.748, 3.549, 17.143], [3.821, 1.882, 24.596], [0.322, 3.322, 23.07], [2.199, 4.796, 16.982], [1.826, 4.892, 20.534], [2.069, 4.733, 22.588], [0.28, 3.449, 20.948], [3.823, 8.571, 23.067], [2.072, 2.207, 22.778], [5.572, 7.458, 22.784], [2.069, 9.982, 22.583], [5.709, 10.142, 20.489], [0.182, 2.271, 19.004], [0.319, 9.941, 24.536], [0.322, 7.134, 24.596], [4.255, 1.011, 17.523], [3.936, 0.838, 20.37], [0.322, 8.57, 23.066], [8.956, 8.402, 18.926], [7.321, 3.327, 23.073], [9.062, 4.712, 20.496], [7.323, 7.135, 24.598], [3.822, 3.322, 23.07], [1.069, 8.75, 16.754], [2.726, 10.317, 17.149], [0.323, 1.882, 24.595], [9.07, 5.988, 24.173], [5.574, 2.209, 22.784], [3.789, 3.859, 20.859], [9.362, 4.504, 16.729], [5.572, 5.986, 24.174], [9.072, 2.21, 22.782], [0.32, 4.692, 24.541], [5.505, 4.456, 14.935], [3.697, 2.364, 18.88], [3.851, 8.721, 20.894], [2.071, 7.456, 22.78], [2.847, 7.595, 14.483], [7.321, 8.576, 23.07], [7.324, 8.821, 21.064], [7.195, 7.184, 18.445], [10.075, 9.577, 11.871], [1.45, 2.552, 13.896], [9.392, 6.153, 15.516], [7.366, 0.646, 20.103], [2.327, 1.691, 12.28], [5.993, 3.572, 16.827], [0.397, 5.607, 17.616], [5.576, 3.218, 19.009], [7.484, 7.854, 15.14], [1.21, 8.797, 14.698], [5.001, 10.116, 10.648], [2.196, 10.495, 15.202], [4.063, 8.774, 17.026], [9.518, 0.768, 18.075], [0.544, 7.549, 18.773], [9.355, 1.297, 16.106], [0.509, 4.71, 12.671], [8.003, 2.721, 16.49], [4.543, 7.456, 15.536], [5.723, 8.805, 18.982], [6.193, 3.702, 12.418]]}, "structure_after_r2SCAN": {"cell_angstrom": [10.5, 10.5, 30.0], "elements": "O Si O O O O O O O O O O O Si Si Si O O Si Si O O O O Si Si O Si Si O Si O Si O O O O Si O Si Si O O O Si O O O O O Si O O O O O O O Si O Si O Si O O Si Si Si Si O O O Hf O O Hf Hf O O O O O O O O O O O O Hf O O O Hf O Hf O O O O O O Hf O Hf O O Hf Hf Hf O O Hf O O O Hf Hf O O O O Hf O Hf Hf O Hf O Hf O Hf O O Hf Hf O O O Hf O O O Hf O Po O O O O Po Dy O O O Po Po O O O Dy Po O O Po O O", "tags": "01100111000100001100110111110001100100111000001010010110000111100011001111121122222111212221111211212221112211212222112211212122112221122211121211111111111111111111111", "positions_angstrom": [[9.02, 7.674, 6.283], [8.807, 8.702, 12.269], [3.356, 6.986, 10.978], [6.569, 7.898, 8.893], [5.704, 0.952, 7.935], [5.329, 1.076, 12.022], [9.355, 7.515, 13.22], [3.072, 1.327, 10.087], [7.184, 9.766, 6.345], [5.627, 4.313, 5.717], [6.888, 3.154, 7.602], [3.753, 3.16, 11.99], [9.786, 10.264, 6.243], [10.114, 6.482, 6.621], [3.222, 9.884, 6.563], [6.782, 3.162, 5.973], [2.024, 9.396, 12.618], [5.054, 6.096, 13.005], [4.653, 4.762, 6.983], [9.652, 3.538, 6.258], [5.699, 6.071, 10.578], [0.869, 7.459, 10.905], [3.261, 10.345, 8.115], [5.51, 9.27, 14.706], [8.518, 6.682, 14.375], [2.024, 6.61, 10.137], [1.672, 9.682, 10.097], [1.05, 9.003, 11.414], [9.175, 4.836, 8.88], [6.327, 1.685, 5.483], [5.993, 0.391, 6.411], [6.958, 10.224, 10.085], [7.122, 9.348, 14.657], [0.166, 2.249, 6.116], [3.303, 5.57, 6.558], [0.961, 2.588, 11.09], [5.41, 5.811, 7.949], [2.508, 6.942, 6.975], [5.332, 8.457, 11.793], [6.15, 4.919, 13.502], [7.703, 8.867, 9.558], [2.224, 7.022, 8.568], [3.272, 8.268, 6.483], [9.987, 6.098, 8.213], [8.67, 9.215, 6.774], [1.891, 0.118, 5.942], [8.269, 8.099, 10.848], [4.352, 3.371, 7.819], [0.474, 2.796, 16.956], [10.084, 5.055, 5.811], [0.534, 0.724, 6.645], [9.723, 4.394, 10.324], [1.067, 7.062, 6.264], [7.882, 10.398, 15.597], [7.607, 5.626, 13.533], [8.748, 9.251, 8.395], [8.274, 3.358, 5.402], [9.363, 3.619, 7.841], [5.638, 2.512, 8.408], [5.698, 2.666, 10.007], [0.746, 3.925, 14.133], [7.701, 9.532, 13.095], [0.611, 4.182, 11.128], [4.597, 10.316, 5.843], [0.81, 0.624, 8.275], [6.348, 6.304, 9.148], [5.264, 2.702, 11.594], [4.814, 6.91, 11.633], [2.168, 0.381, 9.165], [7.698, 5.417, 9.144], [9.826, 3.629, 14.82], [1.713, 5.037, 10.276], [4.131, 7.633, 19.032], [9.455, 3.664, 18.803], [0.322, 5.855, 20.409], [2.306, 0.56, 24.182], [2.165, 10.168, 20.514], [3.588, 6.238, 17.021], [4.054, 6.959, 24.614], [4.054, 9.766, 24.554], [7.553, 9.768, 24.562], [7.556, 1.709, 24.612], [4.055, 4.516, 24.559], [0.331, 0.658, 20.438], [7.776, 5.9, 20.192], [5.479, 6.094, 19.236], [9.295, 4.563, 22.606], [1.788, 4.718, 15.072], [9.304, 7.284, 22.798], [9.304, 0.562, 24.184], [5.803, 9.811, 22.6], [2.716, 6.328, 19.585], [2.509, 8.992, 18.911], [9.16, 9.817, 20.416], [0.674, 8.693, 20.886], [2.305, 5.81, 24.186], [7.668, 5.26, 17.348], [7.569, 3.47, 21.038], [9.294, 9.811, 22.6], [2.129, 3.561, 18.914], [7.553, 4.518, 24.568], [5.804, 4.562, 22.605], [5.806, 0.561, 24.186], [2.122, 0.994, 18.672], [5.937, 4.474, 20.439], [3.928, 3.4, 17.119], [4.055, 1.707, 24.612], [0.556, 3.147, 23.086], [2.38, 4.66, 16.962], [2.058, 4.754, 20.552], [2.302, 4.558, 22.604], [0.512, 3.305, 20.941], [4.057, 8.396, 23.083], [2.306, 2.032, 22.794], [5.805, 7.284, 22.801], [2.302, 9.807, 22.599], [5.918, 10.021, 20.521], [0.38, 2.185, 18.985], [0.553, 9.766, 24.552], [0.556, 6.959, 24.612], [4.454, 0.863, 17.561], [4.141, 0.696, 20.375], [0.556, 8.396, 23.082], [9.213, 8.305, 18.959], [7.555, 3.152, 23.089], [9.282, 4.582, 20.535], [7.556, 6.96, 24.614], [4.056, 3.147, 23.086], [1.239, 8.6, 16.803], [2.917, 10.216, 17.207], [0.557, 1.707, 24.611], [9.304, 5.813, 24.189], [5.807, 2.034, 22.8], [4.006, 3.705, 20.86], [9.537, 4.503, 16.746], [5.806, 5.812, 24.19], [9.305, 2.035, 22.798], [0.554, 4.517, 24.557], [5.656, 4.508, 14.942], [3.912, 2.264, 18.879], [4.113, 8.545, 20.913], [2.305, 7.281, 22.796], [2.979, 7.608, 14.454], [7.554, 8.401, 23.086], [7.537, 8.626, 21.042], [7.425, 7.14, 18.624], [10.083, 9.604, 11.822], [1.421, 2.448, 13.858], [9.521, 6.142, 15.46], [7.589, 0.508, 20.18], [2.349, 1.675, 12.262], [6.176, 3.64, 16.86], [0.597, 5.554, 17.574], [5.778, 3.146, 18.994], [7.53, 7.787, 15.083], [1.328, 8.729, 14.793], [5.033, 10.113, 10.657], [2.278, 10.44, 15.272], [4.224, 8.641, 17.054], [9.707, 0.725, 18.027], [0.775, 7.438, 18.837], [9.483, 1.307, 16.105], [0.572, 4.662, 12.666], [8.123, 2.7, 16.522], [4.664, 7.412, 15.515], [5.926, 8.743, 18.965], [6.237, 3.682, 12.413]]}, "notes_on_the_results": {"known_limit": "Where our DFT code holds a lanthanide's 4f shell in the core, it uses pslibrary's PAW files with an added f projector. That projector was set by agreement with VASP, so a repeat in VASP isn't wholly independent. "}, "run_times": ["melt and quench of 2 cells with the learned potential PET-MAD, 64 runs (167 atoms): 2,096 to 4,806 s each on 4 vCPUs (AMD EPYC, Intel Xeon).", "r²SCAN relaxation in our DFT code, 128 runs (167 atoms): 538 to 2,374 s each on 16 vCPUs (AMD EPYC, Intel Xeon).", "HSE06 single point in our DFT code, 4 runs (167 atoms): 766 to 1,958 s each on 16 vCPUs (AMD EPYC, Intel Xeon)."]}